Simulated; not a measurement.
{"formula": "BiSc3(BO3)4", "space_group": "R32", "property": "Seebeck coefficient against doping and temperature", "of": {"carriers": "electrons"}, "method": {"name": "Boltzmann equation at a constant relaxation time, on r²SCAN's bands with spin–orbit coupling", "program": "The DFT code and BoltzTraP2 26.3.1", "known_error": "In our only tests with gaps over 1 eV in r²SCAN, on three oxides and TiCoSb, whose gaps reach 2.2 eV, it fell short of all 14 measured coefficients, typically by a third."}, "notes": ["BoltzTraP2 interpolated the bands from 95 k-points that symmetry leaves distinct, and misses further points near the edges by about 1 meV.", "Each mass is that of one parabolic band with as many electrons and the same conductivity or Seebeck coefficient.", "The values without an axis are for grains of all orientations side by side.", "While one sign of carrier conducts, the coefficient depends on how the relaxation time changes with energy, and not on its length. The second set of values has scattering in proportion to the density of states, which in doped crystals missed measurements by more, nearly always falling short, and sometimes had the wrong sign.", "The highest power factor is sought among the dopings of 10¹⁷ to 10²¹ per cm³ that give the coefficient the carriers' own sign, and leave the Fermi level within 0.5 eV of the gap.", "Doping only moves the Fermi level in the static crystal's bands, which is crude at 10²¹ per cm³. Phonon drag and polarons are left out, and whether the crystal can be so doped or so heated isn't calculated.", "The remaining notes are on the crystal's structure and ground state.", "With spin–orbit coupling a gap in r²SCAN is usually too narrow, so it needn't be nearer the real one than the gap without."], "structure": {"cell": {"a": 9.813, "c": 7.91}, "sites": [["Bi", "3a", 0, 0, 0], ["Sc", "9d", 0.5478, 0, 0], ["B", "3b", 0, 0, 0.5], ["B", "9e", 0.4525, 0, 0.5], ["O", "9e", 0.5921, 0, 0.5], ["O", "9e", 0.8597, 0, 0.5], ["O", "18f", 0.019, 0.2108, 0.179]], "relaxed_in": "r²SCAN", "starting_structure": "a calculated one from the Alexandria database"}, "values": {"net_doping_per_cm3": [1e+18, 1e+19, 1e+20, 1e+21], "seebeck_coefficient_microvolt_per_K": {"300 K": [-648, -450, -260, -109], "600 K": [-742, -544, -347, -158], "900 K": [-774, -576, -377, -179]}, "seebeck_coefficient_with_scattering_by_density_of_states_microvolt_per_K": {"300 K": [-561, -364, -176, -53], "600 K": [-682, -484, -290, -128], "900 K": [-752, -554, -357, -178]}, "seebeck_coefficient_by_axis_microvolt_per_K": {"a": {"300 K": [-661, -463, -272, -112], "600 K": [-747, -548, -351, -159], "900 K": [-775, -577, -378, -179]}, "c": {"300 K": [-626, -428, -237, -101], "600 K": [-733, -535, -339, -158], "900 K": [-771, -573, -375, -179]}}, "conductivity_over_relaxation_time_1e18_per_ohm_m_s": {"300 K": [0.008, 0.08, 0.76, 5.7], "600 K": [0.0056, 0.056, 0.55, 4.7], "900 K": [0.0044, 0.044, 0.44, 3.9]}, "conductivity_over_relaxation_time_by_axis_1e18_per_ohm_m_s": {"a": {"300 K": [0.0076, 0.075, 0.73, 6.1], "600 K": [0.0056, 0.056, 0.55, 4.9], "900 K": [0.0045, 0.045, 0.45, 4.1]}, "c": {"300 K": [0.009, 0.089, 0.83, 5.1], "600 K": [0.0055, 0.054, 0.53, 4.4], "900 K": [0.0042, 0.042, 0.42, 3.7]}}, "fermi_level_above_the_conduction_band_bottom_eV": {"300 K": [-0.13, -0.07, -0.01, 0.08], "600 K": [-0.33, -0.21, -0.09, 0.05], "900 K": [-0.54, -0.37, -0.19, 0.01]}, "conductivity_mass_in_electron_masses": {"300 K": [3.5, 3.5, 3.7, 4.9], "600 K": [5.1, 5.1, 5.2, 5.9], "900 K": [6.4, 6.4, 6.5, 7.1]}, "seebeck_mass_in_electron_masses": {"300 K": [3.3, 3.3, 3.4, 4.0], "600 K": [3.4, 3.4, 3.4, 3.3], "900 K": [2.9, 2.9, 2.9, 2.7]}, "highest_power_factor_over_relaxation_time_1e10_W_per_m_K2_s": {"300 K": 7.1, "600 K": 12, "900 K": 13}, "doping_at_that_power_factor_per_cm3": {"300 K": 6e+20, "600 K": 8e+20, "900 K": 9e+20}, "seebeck_coefficient_at_that_power_factor_microvolt_per_K": {"300 K": -141, "600 K": -180, "900 K": -192}, "gap_of_these_bands_eV": 3.28}, "ground_state": {"method": "r²SCAN", "program": "dft", "energy_above_hull_meV_per_atom": 0, "magnetic_order": "none"}, "notes_on_the_results": {"notes": ["The bands have a gap of 3.28 eV, against a gap of 4.32 eV without spin–orbit coupling.", "Within 0.3 eV of their bottom, the conduction bands have minima at a point near k = (0, 1, 0.08) (2 valleys, in one spin–orbit branch) and at the zone-boundary point k = (0, 1, 0.5) (one valley, in one spin–orbit branch, 0.17 eV higher). Here k is in the reciprocal axes of the conventional cell. Valleys with a barrier of under 15 meV between them count as one. Where the coupling parts the spins, a valley that is named for a point may lie beside it.", "The remaining notes are on the crystal's structure and ground state.", "Without spin–orbit coupling, a wide gap in r²SCAN of an oxide of Bi is typically within about 10% of the measured edge of absorption."]}, "run_times": {"this_property": ["r²SCAN+SOC single point with band energies, 2 runs (20 atoms, 54 k-points): 27 s (bands at 29 k-points) and 35 s (bands at 98 k-points) on 16 vCPUs.", "BoltzTraP2, band interpolation and Boltzmann transport (20 atoms, 16 bands, 95 irreducible k-points): 8 s on 4 vCPUs (AMD EPYC).", "BoltzTraP2, band interpolation and search for valleys (20 atoms, 16 bands, 95 irreducible k-points): 2 s on 4 vCPUs (AMD EPYC).", "Together these used 17 vCPU-minutes."]}}